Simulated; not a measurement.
{"formula": "RbKSnS3", "space_group": "P-1", "property": "refractive index and optical absorption", "method": {"name": "r²SCAN+rVV10 by independent particles, moved to HSE06's gap, without excitons, local fields, phonons or spin–orbit coupling", "program": "dft", "known_error": "In our tests on 54 crystals with direct gaps over 1.2 eV, it missed the refractive index measured below the gap by 3% on average, while Abbe numbers were about a quarter too high, and absorption near the edge was often only half the measured."}, "notes": ["The onsets share the error of HSE06's gap. In our tests on 150 semiconductors to which it gave 1 to 4 eV, HSE06 missed the measured gap by 0.3 eV on average, and was up to about 1 eV too narrow in ionic ones.", "The remaining notes are on the crystal's structure and ground state.", "The gap in r²SCAN+rVV10 is typically 20 to 30% too narrow, by our tests."], "structure": {"cell": {"a": 6.809, "b": 7.551, "c": 8.278, "alpha": 75.75, "beta": 72.46, "gamma": 66.35}, "sites": [["Rb", "2i", 0.1491, 0.4615, 0.1909], ["K", "2i", 0.416, 0.7942, 0.3706], ["Sn", "2i", 0.1452, 0.9335, 0.8041], ["S", "2i", 0.1375, 0.175, 0.5645], ["S", "2i", 0.2297, 0.0404, 0.0286], ["S", "2i", 0.3449, 0.6056, 0.7701]], "relaxed_in": "r²SCAN+rVV10", "starting_structure": "a calculated one from the Open Quantum Materials Database"}, "values": {"refractive_index_at_long_wavelengths": 1.99, "electronic_permittivity": 3.97, "refractive_index_at_589_nm": 2.07, "refractive_index_at_589_nm_by_polarisation": {"at 12° from a": 2.0, "at 33° from c": 2.11, "at 33° from b": 2.12}, "birefringence_at_long_wavelengths": 0.112, "birefringence_at_589_nm": 0.125, "abbe_number": 16, "onset_of_direct_absorption_at_1_per_μm_eV": 3.46, "onset_above_band_gap_eV": 0.06, "onset_of_direct_absorption_at_10_per_μm_eV": 3.92, "direct_absorption_at_589_nm_per_μm": 0, "efficiency_of_an_ideal_solar_cell_0.5_μm_thick_by_direct_absorption_percent": 1.4}, "ground_state": {"method": "r²SCAN+rVV10", "program": "dft", "energy_above_hull_meV_per_atom": 0, "magnetic_order": "none"}, "notes_on_the_results": {"notes": ["Every transition is moved up by 0.64 eV, which makes the least direct gap 3.41 eV, as in HSE06. That is also its band gap, to within 0.02 eV.", "The transition across r²SCAN+rVV10's least direct gap, at Γ, is allowed: its Kane energy 2|p|²/m is 1.44 eV, as a mean over polarisations.", "Some polarisation reaches 1 per μm at 3.41 eV, and at 3.64 eV all of them do, a spread of 0.23 eV. The first polarisation lies at 7° from a and the last at 41° from b, 85° apart.", "Up to 10 eV, the mean ε₂, smoothed by 0.1 eV, has 5 peaks, of which the lowest in energy and the most prominent are 2.4 at 4.3 eV, 6.2 at 6.1 eV, 6.8 at 7.0 eV and 6.2 at 8.1 eV."]}, "run_times": {"this_property": ["HSE06 single point with band energies (12 atoms, 36 k-points, bands at 9 k-points): 30 s on 32 vCPUs (Intel Xeon).", "r²SCAN+rVV10 single point with independent-particle optics (12 atoms, 48 k-points, 115 bands, k·p interpolation between the k-points): 32 s on 16 vCPUs (Intel Xeon).", "r²SCAN+rVV10 single point with independent-particle optics (12 atoms, 48 k-points, 1 k-point for the optics, 27 empty bands): 20 s on 16 vCPUs (Intel Xeon).", "Together these used 30 vCPU-minutes."]}}